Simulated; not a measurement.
{"material": "ScCu4In", "space_group": "F-43m (216)", "method": "Plane-wave PAW DFT in our DFT code, on a perfect, fully ordered crystal, which may really be disordered, or stable only at another pressure or temperature. The main method, r²SCAN, relaxed it at 0 K within its space group, and searched its primitive cell for a lower electronic or magnetic state. Its Fermi surface is in r²SCAN, PBEsol, LAK (the meta-GGA of Lebeda, Aschebrock and Kümmel), HSE06 and r²SCAN with spin–orbit coupling, all from that structure and any moments, with no further search. Spin–orbit coupling is left out unless it's named. The interpolated bands were cut into sheets at a row of energies, for a thermal mean at 295 K, and Chambers's formula was summed over the electrons' semiclassical orbits on them, without magnetic breakdown. Except in any section on phonons, the scattering isn't calculated. Every state is assumed to have either the same mean free path λ or the same relaxation time, whose size then cancels from the weak-field Hall coefficient.", "definitions": "The Hall tensor R is that of E = (R B) × J, and is negative for electrons. Its mean is a third of its trace. The Hall density is 1/|eR|, from that mean, and counts the carriers only for a single round pocket. ρλ is the resistivity times an equal path, and its mean is that of the mean conductivity. The Hall mobility is the size of the mean R over the mean resistivity, so in an anisotropic metal it mixes directions. It's left out where the anisotropy is extreme, or puts it above the mobility for every choice of axes. The ballistic conductance is per area of the named plane. x lies along a, y in the plane of a and b, and z at right angles to both.", "tests": "Our tests, as shares of a Hall tensor's largest component (or of 0.5e-10 m³/C, if that is more), for assumed scattering: in the main method, finer meshes and sheets moved about 4,000 metals' tensors at 0 K by a median 0.3%, about one in 100 by over 10%, and the worst by 56%. Our own sum over the triangles stands in for the orbits where the usual sheets failed, where ρλ differs over tenfold between directions, or where the tensors at 0 and 295 K lie very far apart. In PBEsol, VASP with BoltzTraP2 repeated 131 cells of up to 8 atoms within a median 2.5% for equal paths and 5% for equal times, though a tenth were over about 20% off, and the worst 73%. The finer settings moved the mean transverse magnetoresistance at 100 T nm by a median 0.3% of itself and up to 20%, where it's over 0.001%. HSE06's k-mesh is twice as coarse as the others', and neither it nor the phonons' meshes were tested.", "lab_check": "Our Hall coefficients missed their lab check, which was fixed beforehand for equal paths. In 15 nonmagnetic compounds at room temperature, two of them silicides and none an aluminide, the main method's differed from the measured ones by a median 59%, with one sign wrong, and 5 of 14 elements' signs were wrong too. For equal times the compounds' differed by 57%, with no sign wrong. With the phonons' own scattering they differed by 39%, with no sign wrong, in the 14 that gave a value. Most of the measurements are of films or were read off figures, and three doubtful ones were left out. Other studies of three of our worst misses, which we looked for only afterwards, differ from those used by up to tenfold and lie nearer to ours, so these figures may overstate our errors up to twofold.", "series": ["Crystals in F-43m with 4 Cu, 1 In and 1 X in the primitive cell: Hall coefficients"], "doubts": ["Some of these results are doubtful; see the notes after them."], "with_the_phonons'_scattering": {"method": "The linearised Boltzmann equation was solved at 295 K, at each functional's own 0 K lattice and without spin–orbit coupling, with harmonic phonons and their couplings from density-functional perturbation theory. It leaves out thermal expansion, anharmonicity, defects and all other scattering. The mean free path is ρλ over the resistivity, averaged over three axes.", "by_method": {"r²SCAN": {"Hall_coefficient_1e-10_m3_C": -203.0, "resistivity_uohm_cm": 29.6, "mean_free_path_nm": 39.1, "Hall_mobility_cm2_V_s": 680.0, "cell_lengths_A": [7.014, 7.014, 7.014]}}, "the_resistivity's_lab_check": "This method missed its lab check. At room temperature the main method differed from the measured phonon-limited resistivities of 10 compounds by a factor of 1.6 on average (7 too low). Studies of one compound can differ by 70%. It differed from 16 less certain values, most of which include defects' resistance, by a factor of 1.9 on average (15 too low)."}, "Hall_coefficient_at_295_K_for_assumed_scattering_1e-10_m3_C": {"r²SCAN": {"equal_mean_free_paths": 17.2, "equal_relaxation_times": -133.0}, "PBEsol": {"equal_mean_free_paths": 15.1, "equal_relaxation_times": -120.0}, "LAK": {"equal_mean_free_paths": 16.8, "equal_relaxation_times": -125.0}, "HSE06": {"equal_mean_free_paths": 24.2, "equal_relaxation_times": -184.0}, "r²SCAN with spin–orbit coupling": {"equal_mean_free_paths": 16.7, "equal_relaxation_times": -135.0}}, "its_mean_for_equal_paths": {"sign": "All 5 methods with a value have it positive, though they share that assumption.", "range_across_methods_1e-10_m3_C": 9.1, "as_percent_of_their_mean_size": 51.0, "equal_times_give_the_opposite_sign_in": ["r²SCAN", "PBEsol", "LAK", "HSE06", "r²SCAN with spin–orbit coupling"]}, "by_band_in_r²SCAN_for_equal_paths": {"about": "The bands near the Fermi level, upwards in energy, but for those with next to no part. Two that a screw axis sticks together on a face of the zone count as one.", "bands": [{"percent_of_the_conductivity": 52.7, "part_of_the_mean_Hall_coefficient_1e-10_m3_C": 88.3}, {"percent_of_the_conductivity": 47.3, "part_of_the_mean_Hall_coefficient_1e-10_m3_C": -71.1}]}, "magnetoresistance": {"about": "The rise of the resistivity in a field, in % and to no finer than 0.001, for equal paths. It depends only on the field times the path. A mean is over fields and currents along x, y and z. These values have no lab check.", "transverse_mean": {"r²SCAN": {"100 T nm": 3.1, "1000 T nm": 170.0}, "PBEsol": {"100 T nm": 2.8, "1000 T nm": 160.0}, "LAK": {"100 T nm": 3.0, "1000 T nm": 170.0}, "HSE06": {"100 T nm": 3.8, "1000 T nm": 210.0}, "r²SCAN with spin–orbit coupling": {"100 T nm": 3.1, "1000 T nm": 170.0}}, "longitudinal_mean": {"r²SCAN": {"100 T nm": 0.24, "1000 T nm": 3.6}, "PBEsol": {"100 T nm": 0.24, "1000 T nm": 3.8}, "LAK": {"100 T nm": 0.23, "1000 T nm": 3.5}, "HSE06": {"100 T nm": 0.29, "1000 T nm": 3.7}, "r²SCAN with spin–orbit coupling": {"100 T nm": 0.25, "1000 T nm": 3.7}}}, "Fermi_surface": {"r²SCAN": {"rho_lambda_1e-16_ohm_m2": 116.0, "mean_speed_1e5_m_s": 4.49, "ballistic_conductance_1e15_S_m2": {"(001)": 0.0623, "(110)": 0.0653, "(111)": 0.0656}}, "PBEsol": {"rho_lambda_1e-16_ohm_m2": 106.0, "mean_speed_1e5_m_s": 4.46, "ballistic_conductance_1e15_S_m2": {"(001)": 0.0685, "(110)": 0.0718, "(111)": 0.072}}, "LAK": {"rho_lambda_1e-16_ohm_m2": 112.0, "mean_speed_1e5_m_s": 4.52, "ballistic_conductance_1e15_S_m2": {"(001)": 0.0645, "(110)": 0.0676, "(111)": 0.0678}}, "HSE06": {"rho_lambda_1e-16_ohm_m2": 149.0, "mean_speed_1e5_m_s": 4.78, "ballistic_conductance_1e15_S_m2": {"(001)": 0.0484, "(110)": 0.0508, "(111)": 0.0512}}, "r²SCAN with spin–orbit coupling": {"rho_lambda_1e-16_ohm_m2": 117.0, "mean_speed_1e5_m_s": 4.48, "ballistic_conductance_1e15_S_m2": {"(001)": 0.0615, "(110)": 0.0646, "(111)": 0.0648}}}, "at_0_K": {"Hall_coefficient_1e-10_m3_C": {"r²SCAN": {"equal_mean_free_paths": 33.5, "equal_relaxation_times": -143.0}, "PBEsol": {"equal_mean_free_paths": 28.8, "equal_relaxation_times": -128.0}, "LAK": {"equal_mean_free_paths": 31.2, "equal_relaxation_times": -135.0}, "HSE06": {"equal_mean_free_paths": 50.2, "equal_relaxation_times": -202.0}, "r²SCAN with spin–orbit coupling": {"equal_mean_free_paths": 33.7, "equal_relaxation_times": -146.0}}, "largest_change_of_a_component_with_finer_meshes_and_sheets_in_r²SCAN": {"equal_mean_free_paths": {"1e-10_m3_C": 0.073, "percent_of_the_largest_component": 0.2}, "equal_relaxation_times": {"1e-10_m3_C": 0.093, "percent_of_the_largest_component": 0.1}}}, "second_code": {"method": "VASP 6.6.1's PBEsol bands on the same structure, interpolated by BoltzTraP2 and summed at 295 K by our own code. That interpolation converges slowly where bands cross, so its values on a coarser mesh are given too.", "Hall_coefficient_1e-10_m3_C_from_1834_distinct_k_points": {"equal_mean_free_paths": 15.3, "equal_relaxation_times": -120.0}, "Hall_coefficient_1e-10_m3_C_from_891_distinct_k_points": {"equal_mean_free_paths": 15.3, "equal_relaxation_times": -120.0}, "largest_difference_from_dft's_PBEsol_as_percent_of_its_largest_component": {"equal_mean_free_paths": 1.2, "equal_relaxation_times": 0.4}}, "copper_calculated_likewise": {"Hall_coefficient_at_295_K_1e-10_m3_C": {"with_the_phonons'_scattering": {"r²SCAN": -0.399, "PBEsol": -0.389, "RPBE": -0.477}, "equal_mean_free_paths": {"r²SCAN": -0.357, "PBEsol": -0.358, "LAK": -0.35, "HSE06": -0.375}, "equal_relaxation_times": {"r²SCAN": -0.452, "PBEsol": -0.453, "LAK": -0.444, "HSE06": -0.472}}, "transverse_magnetoresistance_at_100_T_nm_percent": {"r²SCAN": 0.027, "PBEsol": 0.027, "LAK": 0.027, "HSE06": 0.028}}, "structure_in_r²SCAN": {"conventional_cell": {"lengths_A": [7.0137, 7.0137, 7.0137], "angles_deg": [90.0, 90.0, 90.0]}, "primitive_vectors_A": [[0.0, 3.5069, 3.5069], [3.5069, 0.0, 3.5069], [3.5069, 3.5069, 0.0]], "fractional_sites": [["Sc", 0.0, 0.0, 0.0], ["Cu", 0.6252, 0.6252, 0.6252], ["Cu", 0.6252, 0.6252, 0.1245], ["Cu", 0.6252, 0.1245, 0.6252], ["Cu", 0.1245, 0.6252, 0.6252], ["In", 0.25, 0.25, 0.25]]}, "notes_on_the_results": {"doubts": ["The mean Hall coefficient's sign depends on the scattering: r²SCAN's for equal paths is the opposite of that for equal times and the phonons' own scattering in r²SCAN, and so may be wrong.", "In r²SCAN its bands' parts of the mean Hall coefficient for equal paths nearly cancel, so unequal scattering could change even its sign."]}, "run_times": ["r²SCAN relaxation of the crystal, with a search for lower electronic states, in our DFT code (6 atoms): 34 s on 32 vCPUs (AMD EPYC).", "r²SCAN Fermi sheets at 295 K, with their orbits in a magnetic field, in our DFT code (6 atoms): 66 s on 16 vCPUs (AMD EPYC 9755).", "r²SCAN Fermi sheets at 0 K, with their orbits in a magnetic field, in our DFT code, 2 runs (6 atoms): 12 to 13 s each on 16 vCPUs (AMD EPYC, AMD EPYC 9755).", "PBEsol Fermi sheets at 295 K, with their orbits in a magnetic field, in our DFT code (6 atoms): 25 s on 16 vCPUs (AMD EPYC).", "PBEsol Fermi sheets at 0 K, with their orbits in a magnetic field, in our DFT code (6 atoms): 11 s on 16 vCPUs (Intel Xeon).", "LAK Fermi sheets at 295 K, with their orbits in a magnetic field, in our DFT code (6 atoms): 53 s on 16 vCPUs (AMD EPYC 9755).", "LAK Fermi sheets at 0 K, with their orbits in a magnetic field, in our DFT code (6 atoms): 18 s on 16 vCPUs (Intel Xeon).", "HSE06 Fermi sheets at 295 K, with their orbits in a magnetic field, in our DFT code (6 atoms): 151 s on 16 vCPUs (Intel Xeon).", "HSE06 Fermi sheets at 0 K, with their orbits in a magnetic field, in our DFT code (6 atoms): 46 s on 16 vCPUs (AMD EPYC 9755).", "r²SCAN with spin–orbit coupling Fermi sheets at 295 K, with their orbits in a magnetic field, in our DFT code (6 atoms): 111 s on 16 vCPUs (AMD EPYC 9755).", "r²SCAN with spin–orbit coupling Fermi sheets at 0 K, with their orbits in a magnetic field, in our DFT code (6 atoms): 35 s on 16 vCPUs (AMD EPYC 9755).", "r²SCAN phonons and their Hall coefficient, in our DFT code (6 atoms): 3,215 s on 32 vCPUs (Intel Xeon)."]}